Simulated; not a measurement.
{"property": "adsorption energy", "adsorbate": "APTES", "adsorbate_name": "(3-aminopropyl)triethoxysilane", "adsorbate_formula": "C9H23NO3Si", "surface": "bare α-MoO₃(010)", "definition": "The energy of the slab with one adsorbate, less those of the relaxed clean slab and the free adsorbate, so that a negative one means binding. It has no zero-point, thermal or spin–orbit term.", "method": "Plane-wave PAW DFT, with a dipole correction and Gaussian smearing of 0.01 eV, extrapolated to none. r²SCAN+rVV10 relaxed the slabs at a cutoff of 570 eV with a shifted 2×2 mesh. rev-vdW-DF2, RPBE-D3, HSE06-D3 and ωB97M-V are self-consistent single points on those structures, at 510 eV (570 for ωB97M-V). D3 is the dftd3 library's, with zero damping for RPBE and Becke–Johnson damping for HSE06. The free adsorbate is in a box, at Γ, relaxed from a conformer that the learned potential OrbMol chose. The DFT code's cutoffs are the middle of a smooth edge, and its single points have its search for lower electronic states. The slab's runs have no spin, and that with the adsorbate was tested for a magnetic state.", "slab": "The slab was cut from the bulk crystal, with one double layer of octahedra, of which the lower Mo and two in three of their O are held. Its cell has 54 O and 18 Mo, and one adsorbate on one side, which is 0.77 per nm².", "search": "The learned potential PET-MAD with D3 and another learned potential proposed poses from 240 starts and 48 further moves. DFT took a few steps in 10 trials, and went on to relax 4. The search was for the whole molecule, and didn't look for its reactions, whose products may lie much lower. Starts were put in contact, so a barrier may lie between the gas and a structure here.", "known_errors": "Against 25 measured energies of small molecules on bare MgO, TiO₂ and ZnO, r²SCAN+rVV10 passed our check. It missed them by 0.12 eV on average (20% of their mean), always binding too strongly, and changes between like cases by 0.08 eV (23%). The other methods' errors in the energies were 9% in rev-vdW-DF2, 17% in RPBE-D3, 24% in HSE06-D3 and 19% in ωB97M-V. None of those adsorbates had Si, so this case counts as unchecked. In 76 adsorptions of molecules on silicon and, less often, its oxide and nitride, mostly weak ones, the mean differences from our values corrected to CCSD(T) were 8% (0.05 eV) for r²SCAN+rVV10, 10% for rev-vdW-DF2, 12% for ωB97M-V, 15% for RPBE-D3 and 17% for HSE06-D3. In 70 random cases, two searches that were at least as thorough as this one differed by over 0.05 eV in five (by up to 1.2 eV, or about 50%), and in a sixth only one of them found a minimum with the molecule whole. So a lower structure is missed in a few per cent or more. In 25 cases, 1.3 to 2 times the area moved the energy by 0.02 eV on average (1%), and 0.19 at most. In 27 cases on nine crystalline faces, a slab half as thick again moved it by 0.01 eV on average (1%) and 0.08 at most, but on rutile TiO₂(110) the thickness moved it by up to 0.3 eV (12%).", "notes": ["The face's indices are those of the setting Pbnm. The slab is one sheet, which is too thin for a step that removes Mo."], "adsorption_energy_eV": {"r²SCAN+rVV10": -0.9, "rev-vdW-DF2": -0.72, "RPBE-D3": -0.7, "HSE06-D3": -0.78, "ωB97M-V": -0.73}, "agreement": "The 5 functionals agree on the sign. They span 0.20 eV, or 22% of r²SCAN+rVV10's value.", "log10_of_the_desorption_rate_per_s": {"about": "Only an estimate, which takes the binding energy for the barrier. Its prefactor of 1e16 per second is assumed, and could be off by two or three powers of ten. Each 0.1 eV of error in the energy is about another, and r²SCAN+rVV10 mostly binds too strongly, so the true rate is probably higher, and may lie outside the range. A reaction may come first.", "150 °C": {"r²SCAN+rVV10": 5, "range_over_the_functionals": [5, 8]}, "300 °C": {"r²SCAN+rVV10": 8, "range_over_the_functionals": [8, 10]}}, "in_r²SCAN+rVV10": {"geometry": {"about": "A bond here is a distance within 0.4 Å of the sum of two covalent radii, or 0.3 Å with H.", "binding": "Its N is bonded to 1 Mo of the surface. It donates 1 hydrogen bond.", "bonds_to_the_surface": {"adsorbate N (which had bonds to 1 C and 2 H) to surface Mo (which had bonds to 6 O)": {"ang": [2.26], "bond_index_ICOBI": [0.45]}}, "hydrogen_bonds_ang": [{"adsorbate N–H···O": 2.14}], "height_of_its_lowest_N_over_the_outermost_O_ang": 0.39, "its_most_changed_bonds_free_and_adsorbed_ang": {"C–N": [[1.466, 1.491]], "C–H": [[1.1, 1.089], [1.093, 1.096], [1.097, 1.094], [1.094, 1.092]]}, "angles_free_and_adsorbed_deg": {"at its bonded N": [[106.4, 109.8, 110.3], [107.2, 108.9, 109.2]]}, "largest_move_in_the_slab_but_for_H_ang": {"O": 1.24}, "shortest_distance_to_its_periodic_images_ang": 3.97}, "parts_of_the_energy_eV": {"straining_the_slab": 1.63, "straining_the_adsorbate": 0.11, "between_its_periodic_images_without_the_slab": -0.01, "joining_the_two_in_those_shapes": -2.63}, "rVV10's_term_within_the_whole_eV": -0.57, "bader_charges_e": {"net_on_the_adsorbate's_atoms": 0.27, "at_its_closest_bonds_before_and_after": {"adsorbate N (which had bonds to 1 C and 2 H)": [-1.04, -1.08], "surface Mo (which had bonds to 6 O)": [2.8, 2.73]}}, "dipole_of_the_free_adsorbate_debye": 0.58, "shift_of_the_vacuum_level_on_adsorption_eV": -1.34, "other_relaxed_structures": [{"binding": "No atom of it is within bonding distance of the surface. It donates 1 hydrogen bond.", "energy_from_the_same_zero_eV": -0.79}, {"binding": "No atom of it is within bonding distance of the surface, and it has no ordinary hydrogen bond.", "energy_from_the_same_zero_eV": -0.74}], "structure": {"about": "In Å, from the slab's nearest atom, with z along the outward normal.", "cell_ang": [[11.036, 0.0, 0.0], [0.0, 11.71, 0.0], [0.0, 0.0, 30.0]], "adsorbate": ["N -2.75 -0.50 0.47", "C -2.43 0.57 1.45", "C -1.73 0.03 2.69", "C -1.19 1.17 3.56", "Si -2.40 2.52 4.00", "O -2.35 3.66 2.84", "C -2.79 5.01 2.95", "C -1.88 5.91 2.13", "O -3.86 1.78 4.12", "C -5.09 2.52 4.21", "C -5.78 2.57 2.86", "O -2.04 3.28 5.40", "C -2.23 2.69 6.68", "C -1.84 3.69 7.75", "H -1.89 -0.98 0.20", "H -3.35 -1.20 0.92", "H -1.80 1.31 0.94", "H -3.37 1.05 1.72", "H -2.45 -0.57 3.26", "H -0.91 -0.63 2.39", "H -0.35 1.65 3.05", "H -0.79 0.75 4.49", "H -3.82 5.07 2.58", "H -2.78 5.32 4.00", "H -1.92 5.63 1.08", "H -0.85 5.82 2.47", "H -2.19 6.95 2.23", "H -4.89 3.53 4.58", "H -5.71 2.01 4.95", "H -6.00 1.56 2.51", "H -5.15 3.06 2.12", "H -6.72 3.12 2.94", "H -3.27 2.38 6.80", "H -1.61 1.79 6.77", "H -0.79 3.98 7.63", "H -1.97 3.26 8.74", "H -2.45 4.59 7.67"], "nearest_atoms_of_the_slab": ["O 0.00 0.00 0.00", "Mo -3.98 0.26 -1.26", "O -4.89 0.63 0.11", "O -1.91 -0.05 -2.06", "O -3.79 3.90 0.07", "O -0.08 3.95 0.10", "O -3.83 -1.87 -1.64", "O -3.79 7.86 0.11", "Mo -0.15 0.26 -1.66", "O -0.08 -1.96 -1.85", "O -7.44 3.97 0.10", "O -0.13 7.94 0.10", "O -0.08 2.02 -1.80", "O -7.58 0.01 0.03", "O -3.66 1.89 -1.79", "O -0.13 5.88 -1.76", "O -3.79 5.87 -1.74", "Mo -3.79 -3.63 -1.55", "Mo -0.09 4.13 -1.56", "Mo -3.77 4.13 -1.58", "O -1.94 3.86 -2.10", "Mo -0.10 -3.68 -1.57", "O -1.97 -3.93 -2.08"]}}, "orbital_levels_from_the_vacuum_eV": {"about": "A thin slab's edges differ from a thick crystal's, and may be those of either face. An empty level within 1.2 eV of the vacuum is left out.", "r²SCAN+rVV10": {"clean_slab_over_the_whole_zone": {"highest_filled": -8.9, "lowest_empty": -6.58}, "free_adsorbate": {"highest_filled": -5.63}, "clean_slab_on_the_mesh": {"highest_filled": -9.01, "lowest_empty": -6.4}, "with_the_adsorbate_on_the_mesh": {"highest_filled": -6.43, "lowest_empty": -5.08, "shares_of_those_on_the_adsorbate": [1.0, 0.01]}}, "HSE06": {"clean_slab_over_the_whole_zone": {"highest_filled": -9.62, "lowest_empty": -6.35}, "free_adsorbate": {"highest_filled": -6.43}, "clean_slab_on_the_mesh": {"highest_filled": -9.74, "lowest_empty": -6.15}, "with_the_adsorbate_on_the_mesh": {"highest_filled": -7.26, "lowest_empty": -4.85, "shares_of_those_on_the_adsorbate": [1.0, 0.01]}}}, "runs_below": "They are those on the slab with its adsorbate, and any that ran out of memory. The references' had like inputs, and are left out with their warnings. The first steps were stopped after six on purpose, which the DFT code can call a failure.", "run_times": ["relaxations with a learned potential, and not DFT (109 atoms): 62 s on one shared H100.", "search for poses with the learned potential PET-MAD-S 1.6.0 and D3 (109 atoms): 1,649 s on 16 vCPUs (AMD EPYC).", "r²SCAN+rVV10 first steps from several poses in the DFT code, 3 runs (109 atoms): 528 to 1,480 s each on 8 vCPUs (AMD EPYC, Intel Xeon).", "r²SCAN+rVV10 relaxation, 4 runs (109 atoms): 76 to 399 s each on 8 vCPUs (AMD EPYC).", "r²SCAN+rVV10 single point, 4 runs (109 atoms): 463 to 626 s each on 16 vCPUs (AMD EPYC, Intel Xeon).", "rev-vdW-DF2 and RPBE single points (109 atoms): 171 s on 8 vCPUs (Intel Xeon).", "run in the DFT code that needed more memory, 4 runs: 1,042 to 2,767 s each on 8 vCPUs (Intel Xeon).", "HSE06 single point (109 atoms): 1,715 s on 16 vCPUs (Intel Xeon).", "ωB97M-V single point (109 atoms): 2,043 s on 16 vCPUs (AMD EPYC)."]}